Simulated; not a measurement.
{"formula": "MgZr2O5", "space_group": "Cmcm", "property": "Bader charges", "method": {"name": "r²SCAN, with Bader's analysis of the density", "program": "our DFT code", "known_error": "In our tests on over 100 crystals, our DFT code's and VASP's mean charges of an element differed by 0.01 e in the median, and by about 0.3 e at most, in perchlorates, where our DFT code's match a calculation with all the electrons."}, "notes": ["Sites are numbered by element in the order of the structure's list, and are given only where an element's atoms differ by 0.05 e or more.", "A Bader charge is not an oxidation state: in a salt it's usually smaller, and in an alloy it also counts how the atoms share the space.", "Our own script averages the atoms' charges, and gives any maximum of the density on a bond between two like atoms of a non-metal or metalloid to those atoms.", "The remaining notes are on the crystal's structure and ground state.", "The gap in r²SCAN is typically 20 to 30% too narrow, by our tests."], "values": {"mean_charges_e": {"Mg": 1.77, "Zr": 2.66, "O": -1.42}, "charges_of_unlike_sites_e": {"O1": -1.49, "O2": -1.38, "O3": -1.41}, "mean_basin_volumes_Å3": {"Mg": 5.0, "Zr": 10.5, "O": 16.3}}, "structure": {"cell": {"a": 3.975, "b": 10.375, "c": 10.458}, "sites": [["Mg", "4c", 0, 0.185, 0.25], ["Zr", "8f", 0, 0.1369, 0.5691], ["O", "4c", 0, 0.769, 0.25], ["O", "8f", 0, 0.0486, 0.1138], ["O", "8f", 0, 0.3048, 0.069]], "relaxed_in": "r²SCAN", "starting_structure": "a calculated one from the Open Quantum Materials Database"}, "ground_state": {"method": "r²SCAN", "program": "our DFT code", "energy_above_hull_meV_per_atom": 54, "magnetic_order": "none"}, "run_times": {"this_property": ["Our DFT code, r²SCAN single point with Bader charges (16 atoms, 180 k-points): 19 s on 4 vCPUs (AMD EPYC)."]}}